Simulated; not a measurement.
{"material": "amorphous Si₅₄Al₄₆ oxynitride with 41% N", "family": "silicate glasses and oxynitrides", "design": {"base": "Si", "second": "Al", "second_percent": 46, "third": null, "third_percent": 0, "fourth": null, "fourth_percent": 0, "nitrogen": 41}, "nominal_atomic_percent": {"Al": 18.63, "N": 24.39, "O": 35.1, "Si": 21.87}, "method": "One cell of this glass, which learned potentials quenched from the melt and DFT then relaxed. One cell's values scatter about the glass's. Springs kept the hot anions from pairing. So fast a quench leaves more disorder than a real glass has, and the composition may really crystallise or unmix. VASP then calculated the cells in r²SCAN+rVV10 at one k-point, without spin. A cell counts as relaxed if no force is over 0.15 eV/Å. A learned potential proposes how the ions follow a strain or a field, and directions in which it slides are pinned. That can leave one cell's modulus a fifth too high. The moduli are Voigt's averages, an upper bound. Neighbours are counted within 1.32 times the cation's usual distance to its three nearest anions, and their means are over the cations. The mean bond length averages each kind of bond's median. The formation energy is from the elements' crystals and molecules, whose runs had their own cutoff and k-meshes, with no correction. The electrons' responses are plain r²SCAN's. The spectrum is of independent electrons on a finer mesh, with the empty bands raised by HSE06's shift. Tauc's line is fitted where α is 30,000 to 200,000 per cm, and no gap is given where it ends well below the cells' lowest transitions. The index is at 633 nm, from ε∞ in a finite field, with that spectrum's dispersion.", "check_against_measurements": {"summary": "Against measurements on dense films and bulk glasses of oxides and oxynitrides, this method's mean error, and its root-mean-square error in a change, were: density 1% low and 5% (45 cases); Young's modulus 18% low and 21% (29 cases); index 1% high and 3% (34 cases); dielectric constant κ 3% low and 37% (76 cases); Tauc gap 13% low and 23% (31 cases, and 1 with no value). Over amorphous materials of all sorts, they were 1% high and 2% for 50 bond lengths, and 1% high and 13% for 53 coordination numbers. No formation energy or thermal conductivity was compared.", "properties": {"density": {"bar": "met", "least_change_taken_as_resolved": "12%"}, "Young's modulus": {"bar": "missed, with an error in a change of 21% (23% among films), against a bar of 11% and 64% for predicting no change", "least_change_taken_as_resolved": "26%"}, "refractive index": {"bar": "missed, with an error in a change of 4.1% among films, against a bar of 3.5% and 19% for predicting no change", "least_change_taken_as_resolved": "7%"}, "dielectric constant κ": {"bar": "missed, with an error in a change of 37% (45% among films), against a bar of 15% and 90% for predicting no change", "least_change_taken_as_resolved": "45%"}, "Tauc gap": {"bar": "missed, with an error in a change of 23%, against a bar of 9% and 39% for predicting no change", "least_change_taken_as_resolved": "26%"}, "mean bond length": {"bar": "missed, with an error in a change of 2.7% among films, against a bar of 2% and 22% for predicting no change", "least_change_taken_as_resolved": "4%"}, "mean coordination number": {"bar": "missed, with an error in a change of 13% (15% among films), against a bar of 10% and 69% for predicting no change", "least_change_taken_as_resolved": "17%"}}}, "atoms_in_the_cell": {"Al": 19, "N": 23, "O": 36, "Si": 21}, "density_g_per_cm3": 3.054, "youngs_modulus_gpa": 175.347, "mean_coordination": 4.2, "mean_bond_length_angstrom": 1.767, "formation_energy_ev_per_atom": -2.281, "bulk_modulus_gpa": 132.866, "shear_modulus_gpa": 68.492, "failures": [], "structure_from_the_learned_potential": {"cubic_cell_side_angstrom": 10.289, "positions_angstrom": {"Al": [[4.316, 5.88, 2.397], [1.04, 7.943, 8.463], [9.997, 0.852, 4.322], [8.124, 8.515, 9.187], [6.189, 5.942, 0.043], [6.351, 4.736, 7.23], [9.047, 0.653, 0.833], [9.188, 6.38, 0.366], [6.225, 0.527, 0.062], [4.779, 10.128, 5.596], [3.277, 0.156, 9.542], [3.005, 3.358, 1.428], [5.223, 3.185, 9.432], [9.751, 6.991, 3.59], [7.403, 5.281, 2.872], [1.628, 5.985, 0.449], [2.228, 1.932, 4.341], [7.847, 3.388, 9.369], [0.436, 3.343, 9.534]], "N": [[7.026, 6.312, 6.747], [8.582, 4.901, 4.495], [3.881, 10.285, 3.875], [5.603, 8.467, 5.544], [0.415, 10.191, 0.82], [2.525, 5.162, 1.786], [5.765, 1.034, 1.844], [3.703, 4.877, 3.934], [6.335, 4.588, 9.01], [1.69, 3.773, 8.181], [2.925, 5.542, 6.334], [2.36, 6.413, 9.075], [7.342, 8.941, 7.577], [9.222, 2.39, 0.2], [5.28, 3.895, 6.032], [3.087, 0.634, 1.091], [8.399, 0.819, 2.698], [9.633, 2.461, 5.233], [2.378, 8.319, 5.2], [4.373, 7.58, 3.162], [6.165, 0.885, 6.205], [9.744, 8.795, 3.029], [1.084, 6.241, 4.115]], "O": [[8.243, 4.697, 0.396], [7.838, 9.95, 10.287], [8.767, 6.29, 2.215], [2.917, 2.743, 5.906], [5.983, 5.53, 1.813], [4.252, 2.649, 8.146], [1.022, 1.309, 3.013], [8.895, 7.428, 5.075], [6.891, 8.772, 3.181], [7.536, 7.095, 10.103], [2.177, 1.234, 8.566], [6.634, 2.092, 9.604], [3.41, 2.363, 2.955], [7.448, 3.32, 2.215], [6.383, 2.377, 4.145], [8.69, 0.99, 7.279], [0.908, 6.581, 7.023], [4.966, 10.13, 9.464], [8.498, 10.081, 5.048], [3.408, 0.001, 6.657], [9.885, 3.718, 2.575], [4.409, 3.557, 0.566], [7.458, 3.225, 6.624], [1.269, 0.586, 5.279], [1.494, 2.643, 0.714], [0.57, 7.3, 1.089], [6.64, 6.381, 4.137], [4.875, 7.5, 7.983], [1.305, 3.706, 4.16], [0.943, 9.224, 7.306], [4.616, 6.854, 0.162], [9.301, 3.372, 8.158], [2.724, 8.745, 9.284], [9.741, 7.742, 9.231], [0.243, 5.057, 10.196], [2.084, 8.744, 2.47]], "Si": [[3.172, 8.688, 3.661], [5.809, 7.835, 4.003], [1.986, 5.374, 7.752], [0.623, 8.799, 1.8], [9.85, 3.81, 4.226], [3.79, 7.458, 9.198], [8.276, 9.528, 3.448], [1.836, 6.743, 5.579], [4.152, 0.898, 2.396], [8.953, 2.514, 6.788], [7.59, 10.284, 6.566], [6.946, 1.807, 2.758], [6.198, 2.511, 5.743], [1.485, 1.093, 1.399], [8.864, 3.515, 1.375], [2.085, 5.044, 3.456], [1.985, 9.685, 6.2], [6.182, 7.802, 7.0], [2.74, 2.488, 7.7], [7.896, 6.217, 5.328], [3.774, 4.315, 5.507]]}}, "structure_relaxed_by_dft": {"cubic_cell_side_angstrom": 10.284, "positions_angstrom": {"Al": [[4.31, 5.892, 2.382], [1.032, 7.926, 8.46], [9.992, 0.871, 4.311], [8.116, 8.51, 9.185], [6.187, 5.926, 0.052], [6.359, 4.731, 7.221], [9.049, 0.653, 0.831], [9.172, 6.38, 0.361], [6.227, 0.521, 0.055], [4.771, 10.124, 5.608], [3.274, 0.149, 9.534], [3.011, 3.369, 1.436], [5.223, 3.174, 9.419], [9.744, 6.991, 3.574], [7.397, 5.276, 2.882], [1.616, 5.985, 0.448], [2.255, 1.899, 4.33], [7.844, 3.389, 9.363], [0.442, 3.333, 9.53]], "N": [[7.032, 6.314, 6.753], [8.574, 4.905, 4.49], [3.863, 0.015, 3.888], [5.587, 8.46, 5.547], [0.426, 10.186, 0.807], [2.525, 5.171, 1.784], [5.773, 1.038, 1.838], [3.706, 4.871, 3.921], [6.324, 4.587, 9.002], [1.683, 3.76, 8.163], [2.912, 5.535, 6.322], [2.357, 6.4, 9.062], [7.334, 8.938, 7.579], [9.223, 2.392, 0.202], [5.28, 3.895, 6.026], [3.096, 0.626, 1.087], [8.409, 0.831, 2.71], [9.623, 2.475, 5.229], [2.361, 8.314, 5.198], [4.37, 7.589, 3.157], [6.164, 0.886, 6.207], [9.735, 8.792, 3.014], [1.066, 6.22, 4.117]], "O": [[8.228, 4.697, 0.384], [7.838, 9.944, 0.001], [8.762, 6.28, 2.208], [2.925, 2.731, 5.896], [5.982, 5.524, 1.818], [4.251, 2.631, 8.136], [1.027, 1.305, 3.009], [8.898, 7.436, 5.064], [6.885, 8.781, 3.187], [7.515, 7.1, 10.107], [2.168, 1.226, 8.569], [6.637, 2.087, 9.597], [3.415, 2.363, 2.942], [7.464, 3.329, 2.228], [6.37, 2.376, 4.142], [8.689, 0.996, 7.284], [0.89, 6.564, 7.023], [4.964, 10.112, 9.457], [8.494, 10.084, 5.049], [3.397, 10.281, 6.665], [9.893, 3.751, 2.569], [4.4, 3.559, 0.546], [7.453, 3.225, 6.628], [1.259, 0.585, 5.278], [1.509, 2.643, 0.712], [0.571, 7.294, 1.092], [6.639, 6.386, 4.14], [4.875, 7.478, 7.99], [1.318, 3.692, 4.159], [0.938, 9.212, 7.316], [4.601, 6.831, 0.178], [9.306, 3.379, 8.156], [2.718, 8.732, 9.29], [9.726, 7.725, 9.235], [0.241, 5.047, 10.189], [2.079, 8.74, 2.475]], "Si": [[3.167, 8.69, 3.665], [5.803, 7.837, 4.003], [1.974, 5.362, 7.738], [0.624, 8.8, 1.792], [9.858, 3.828, 4.226], [3.783, 7.443, 9.201], [8.277, 9.523, 3.446], [1.82, 6.734, 5.574], [4.161, 0.899, 2.39], [8.953, 2.52, 6.787], [7.59, 10.279, 6.569], [6.948, 1.813, 2.758], [6.191, 2.509, 5.742], [1.495, 1.089, 1.393], [8.874, 3.526, 1.367], [2.086, 5.039, 3.455], [1.97, 9.678, 6.202], [6.178, 7.797, 7.0], [2.734, 2.476, 7.691], [7.901, 6.223, 5.331], [3.779, 4.315, 5.495]]}}, "run_times": ["melt and quench on the learned potential PET-MAD-S 1.6 (with VASP's single points, to correct its pressure), 6 runs (99 to 101 atoms): 5,293 to 6,398 s each on 4 vCPUs (AMD EPYC).", "r²SCAN+rVV10 relaxation in VASP, 6 runs (99 to 101 atoms): 168 to 325 s each on 16 vCPUs (AMD EPYC, Intel Xeon).", "r²SCAN response to a field in VASP, 4 runs (99 to 101 atoms): 525 to 1,270 s each on 16 vCPUs (AMD EPYC, Intel Xeon).", "r²SCAN+rVV10 force constants in VASP, 4 runs (99 to 101 atoms): 338 to 796 s each on 16 vCPUs (AMD EPYC).", "r²SCAN+rVV10 elastic constants in VASP, 6 runs (99 to 101 atoms): 579 to 731 s each on 16 vCPUs (AMD EPYC, Intel Xeon).", "HSE06 levels in VASP, 4 runs (99 to 101 atoms): 78 to 301 s each on 16 vCPUs (AMD EPYC, Intel Xeon).", "r²SCAN optical spectrum in VASP, 4 runs (99 to 101 atoms): 279 to 508 s each on 16 vCPUs (AMD EPYC, Intel Xeon)."]}